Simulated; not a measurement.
{"formula": "CsNbO3", "space_group": "P2_1/c", "property": "electric field gradients and quadrupole couplings", "method": {"name": "r²SCAN", "program": "dft", "known_error": "In our tests on 74 crystals, 83 quadrupole couplings of various elements lay typically 10% from the measured ones, and within 25% four times in five, though small ones can be far off."}, "notes": ["The gradients are for atoms at rest. Vzz is the tensor's principal value of largest size. A coupling is the size of eQVzz/h, for the isotope's tabulated quadrupole moment Q (Stone, IAEA, INDC(NDS)-0833, 2021). A site's number counts its element's sites in the structure's order.", "The remaining notes are on the crystal's structure and ground state.", "In a wide-gap oxide of Ti, V, Nb, Ta, Mo or W, the gap in r²SCAN is typically 0 to 15% below the measured edge of absorption, by our tests."], "caution": "Some of these results are doubtful; see the notes after them.", "structure": {"cell": {"a": 5.13, "b": 16.032, "c": 9.248, "beta": 93.16}, "sites": [["Cs", "4e", 0.0944, 0.2419, 0.2066], ["Cs", "4e", 0.3845, 0.6067, 0.0123], ["Nb", "4e", 0.0288, 0.5018, 0.3151], ["Nb", "4e", 0.4608, 0.6042, 0.5528], ["O", "4e", 0.108, 0.0442, 0.3504], ["O", "4e", 0.1712, 0.608, 0.6739], ["O", "4e", 0.2492, 0.0354, 0.0403], ["O", "4e", 0.2491, 0.5998, 0.3696], ["O", "4e", 0.3223, 0.0648, 0.766], ["O", "4e", 0.4392, 0.2109, 0.9563]], "relaxed_in": "r²SCAN", "starting_structure": "a measured one from the Crystallography Open Database"}, "values": {"sites": {"Cs1": {"Vzz_1e21_V_per_m2": -15.3, "asymmetry": 0.57, "isotope": "133Cs", "quadrupole_coupling_size_MHz": 1.27, "highest_NQR_line_MHz": 0.262}, "Cs2": {"Vzz_1e21_V_per_m2": 8.06, "asymmetry": 0.39, "isotope": "133Cs", "quadrupole_coupling_size_MHz": 0.669, "highest_NQR_line_MHz": 0.141}, "Nb1": {"Vzz_1e21_V_per_m2": 5.56, "asymmetry": 0.31, "Vzz_axis": "at 30° to its shortest bond (to O)", "isotope": "93Nb", "quadrupole_coupling_size_MHz": 43.1, "highest_NQR_line_MHz": 7.12}, "Nb2": {"Vzz_1e21_V_per_m2": 7.08, "asymmetry": 0.31, "Vzz_axis": "towards a neighbouring O", "isotope": "93Nb", "quadrupole_coupling_size_MHz": 54.7, "highest_NQR_line_MHz": 9.05}, "O1": {"Vzz_1e21_V_per_m2": -2.6, "asymmetry": 0.29, "isotope": "17O", "quadrupole_coupling_size_MHz": 1.61, "highest_NQR_line_MHz": 0.476}, "O2": {"Vzz_1e21_V_per_m2": -1.25, "asymmetry": 0.92, "isotope": "17O", "quadrupole_coupling_size_MHz": 0.773, "highest_NQR_line_MHz": 0.207}, "O3": {"Vzz_1e21_V_per_m2": 3.18, "asymmetry": 0.5, "isotope": "17O", "quadrupole_coupling_size_MHz": 1.97, "highest_NQR_line_MHz": 0.565}, "O4": {"Vzz_1e21_V_per_m2": 1.36, "asymmetry": 0.91, "isotope": "17O", "quadrupole_coupling_size_MHz": 0.84, "highest_NQR_line_MHz": 0.226}, "O5": {"Vzz_1e21_V_per_m2": 1.41, "asymmetry": 0.46, "isotope": "17O", "quadrupole_coupling_size_MHz": 0.872, "highest_NQR_line_MHz": 0.252}, "O6": {"Vzz_1e21_V_per_m2": -1.86, "asymmetry": 0.31, "isotope": "17O", "quadrupole_coupling_size_MHz": 1.15, "highest_NQR_line_MHz": 0.339}}}, "ground_state": {"method": "r²SCAN", "program": "dft", "energy_above_hull_meV_per_atom": 0, "magnetic_order": "none"}, "notes_on_the_results": {"notes": ["By Löwdin's projections, Nb1's d orbitals hold 3.09 electrons, and dxy + dx²−y² − (dxz + dyz)/2 − dz² is −0.07, with z along the axis of Vzz; Nb2's d orbitals hold 3.09 electrons, and dxy + dx²−y² − (dxz + dyz)/2 − dz² is −0.13, with z along the axis of Vzz. These counts move charge from anions to cations, so they compare only between sites with like neighbours, and to about 0.03 electron. A positive imbalance makes Vzz more positive, but uneven p orbitals, which aren't counted, often outweigh it.", "Where the asymmetry is near 1, Vzz's sign and axis say little."]}, "run_times": {"this_property": ["r²SCAN single point with electric field gradients (40 atoms, 56 k-points): 23 s on 16 vCPUs (AMD EPYC).", "r²SCAN single point (40 atoms, 56 k-points): 37 s on 16 vCPUs (AMD EPYC).", "Together these used 16 vCPU-minutes."]}}